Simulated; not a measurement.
{"material": "amorphous SiO₂/largely crystalline HfO₂ with an oxide layer of 50% Ag and 50% Sn", "family": "dipole layers between amorphous silica and largely crystalline hafnia", "design": {"dopant": "Ag", "codopant": "Sn", "share": 50}, "added_cations_1e14_per_cm2": {"Ag": 3.63, "Sn": 3.63}, "method": "Learned potentials made this structure. NEP89 quenched the two films, and PET-MAD relaxed them, and then, with every mass set to 25 u, melted the middle of the stack at 5000 K, held it at 3200 K for 4.5 ps, cooled it to 1400 K in 9 ps and then to 100 K, and relaxed it. r²SCAN at 500 eV (PAW, Γ point, dipole correction) then relaxed it for up to 12 steps, towards 0.12 eV/Å. Atoms tagged 0 stayed where the potentials put them, and those tagged 2 moved as one body. The undoped stacks' and crystalline oxides' values were calculated beforehand in the DFT code, with the same PAW files. A threshold shift is the vacuum step of a blank, which is the same stack with a layer of HfO₂, less this stack's.", "check_against_measurements": "This method missed its check: for six elements, differences between mean shifts were 0.32 V off, where 0.25 was allowed and predicting no change gives 0.44. That supports a large change's direction, and not its size. The other quantities are unchecked. No measured shift was compared for Ag. No measured shift was compared for Sn.", "limits": "There is no silicon channel, gate metal or fixed charge, and the layer was put at the interface by hand. The potentials have no explicit long-range electrostatics. PET-MAD's energies favour large dipoles more than r²SCAN's do, so it probably exaggerates differences between layers. The slab's free faces can set its gap. The melt's height is fixed by an assumed volume for each oxide, which the added thickness mostly repeats.", "note": "This is one small glass. Its step scatters from glass to glass by 0.6 to 1.2 V, depending on the layer, so only the mean of many is a prediction. A state's shares are as the DFT code divides it among the atoms, and another division would give other shares.", "zero_of_the_shifts": "The blank only adds HfO₂ to HfO₂, which should shift nothing, yet its vacuum step lies 0.26 ± 0.05 V from that of the stack with no layer, for an unknown cause. So the zero of these shifts is unsure by about that much, and those from the blank were mostly more negative than the measured ones.", "threshold_shift_of_all_cells_V": {"mean": -0.548, "standard_error": 0.089, "cells": 108, "mean_from_the_stack_with_no_layer": -0.274}, "r2SCAN": {"vacuum_step_hafnia_less_silica_eV": -1.295, "slab_gap_eV": 2.092, "highest_filled_state_shares": {"Si": 0.02, "O": 0.37, "Hf": 0.0, "Ag": 0.6, "Sn": 0.0}, "lowest_empty_state_shares": {"Si": 0.02, "O": 0.55, "Hf": 0.04, "Ag": 0.04, "Sn": 0.35}, "threshold_shift_V": -0.847, "largest_force_left_eV_per_angstrom": 0.06, "dopants": {"Ag": {"effective_coordination_number": 2.19, "oxygen_bond_angstrom": 2.2, "share_of_its_oxygens_on_Si": 0.57, "share_of_its_oxygens_on_Hf": 0.43}, "Sn": {"effective_coordination_number": 4.96, "oxygen_bond_angstrom": 2.042, "share_of_its_oxygens_on_Si": 0.38, "share_of_its_oxygens_on_Hf": 0.56}}, "Si_O_Si_bridges": 41, "oxygens_on_one_Si": 14, "O_O_bonds": 0}, "structure_from_the_learned_potentials": {"cell_angstrom": [10.5, 10.5, 29.0], "elements": "Si Si O O O Si O Si Si O O Si O O Si O O O O O O Si O O Si Si Si Si O O O Si O O O O Si O Si O O O O O Si O O O Si O O Si O Si O O Si O O O Si O Si O O O O O Si O Si O Hf O Hf O O O O O O O O O Hf Hf Hf Hf O O O O O O O Hf Hf Hf O O O O O Hf Hf O O O O Hf O Hf O O O Hf O Hf Hf O Hf O O Hf O O O O Hf Hf Hf O Hf O O O O O Hf O Hf O O O Ag Ag O O Ag O Sn Sn O O O Sn Ag Sn O O O O", "tags": "110100111011100001001011010000100110001000000011011111000101111100111011111111111121212121222112112221222221222212122122121212212121112121111222111111111111111111", "positions_angstrom": [[10.394, 3.356, 12.442], [5.706, 7.541, 9.529], [6.332, 1.3, 5.212], [5.534, 8.545, 16.336], [5.314, 8.679, 8.419], [4.929, 1.329, 6.066], [2.326, 0.002, 11.654], [8.303, 4.401, 10.538], [5.246, 1.292, 13.491], [9.841, 3.925, 6.939], [8.125, 6.01, 10.849], [7.799, 1.869, 12.008], [1.267, 2.978, 11.654], [1.359, 10.039, 5.458], [8.41, 9.022, 7.406], [3.289, 8.158, 5.639], [5.456, 6.79, 6.435], [9.746, 4.264, 11.255], [3.045, 9.826, 7.651], [9.927, 9.384, 6.977], [4.437, 6.605, 10.035], [8.284, 3.799, 7.4], [7.024, 6.219, 14.371], [9.325, 2.091, 12.582], [10.483, 0.13, 6.104], [8.5, 6.936, 14.579], [7.74, 1.018, 5.986], [6.879, 6.454, 7.13], [4.402, 2.863, 6.146], [0.426, 1.409, 6.974], [8.202, 8.494, 14.915], [3.821, 6.833, 6.418], [3.861, 0.31, 5.375], [0.244, 4.084, 13.828], [0.271, 6.949, 11.055], [8.003, 7.577, 6.801], [0.567, 2.962, 7.365], [3.082, 6.84, 7.896], [9.284, 8.756, 18.89], [7.867, 2.301, 6.973], [8.279, 9.181, 8.998], [9.19, 0.723, 5.232], [6.716, 6.516, 8.749], [3.444, 5.372, 5.791], [4.472, 10.071, 8.425], [1.948, 3.514, 6.791], [6.0, 3.515, 16.293], [4.295, 10.481, 9.945], [2.856, 9.693, 6.021], [8.799, 8.59, 11.469], [7.388, 3.235, 11.22], [3.38, 5.734, 9.104], [6.374, 8.482, 10.687], [5.423, 6.1, 14.295], [8.104, 3.951, 8.992], [0.556, 2.949, 8.983], [3.469, 4.04, 6.741], [4.36, 2.015, 14.618], [7.447, 10.14, 6.768], [6.758, 1.933, 13.273], [9.246, 7.007, 11.577], [6.923, 10.485, 17.511], [1.727, 3.296, 10.124], [2.931, 2.191, 10.013], [3.98, 4.497, 8.246], [5.157, 0.792, 7.599], [2.26, 4.882, 9.965], [4.509, 1.391, 12.062], [3.427, 0.93, 10.944], [7.414, 4.981, 6.705], [7.754, 9.391, 10.55], [7.658, 0.447, 11.127], [7.553, 6.424, 19.666], [4.143, 4.982, 18.175], [7.53, 1.125, 19.547], [2.311, 0.049, 19.974], [9.226, 10.332, 19.338], [9.438, 3.67, 16.33], [4.895, 4.717, 13.627], [4.556, 7.447, 13.964], [9.439, 5.359, 19.867], [9.292, 2.455, 20.06], [2.362, 9.52, 23.78], [5.897, 0.017, 19.902], [2.36, 2.836, 22.254], [2.422, 3.802, 18.366], [5.859, 8.085, 22.26], [5.688, 9.068, 18.332], [4.11, 6.681, 21.774], [7.884, 8.101, 18.327], [9.362, 9.516, 23.784], [7.61, 9.203, 21.967], [2.359, 1.46, 23.726], [0.216, 8.186, 18.307], [3.913, 7.634, 18.064], [4.112, 0.17, 23.351], [2.24, 9.213, 18.286], [9.393, 3.896, 18.459], [2.36, 6.71, 23.729], [0.61, 9.203, 21.964], [0.613, 6.682, 21.773], [7.72, 2.511, 18.034], [0.61, 3.953, 21.961], [5.86, 2.836, 22.254], [7.611, 0.169, 23.352], [2.358, 4.268, 23.781], [7.609, 6.683, 21.773], [0.976, 0.224, 17.869], [4.109, 1.432, 21.77], [7.611, 5.42, 23.353], [0.613, 1.431, 21.768], [9.361, 2.836, 22.254], [9.343, 7.818, 20.236], [5.862, 4.264, 23.783], [5.966, 2.56, 20.053], [4.11, 5.42, 23.355], [7.612, 1.432, 21.77], [6.876, 9.791, 15.516], [0.611, 5.419, 23.352], [9.361, 6.706, 23.727], [0.677, 1.243, 19.596], [4.111, 3.954, 21.966], [2.373, 2.557, 20.097], [9.361, 8.086, 22.258], [2.285, 7.822, 20.038], [4.114, 9.206, 21.963], [9.36, 1.456, 23.723], [2.38, 3.809, 16.211], [2.362, 8.086, 22.257], [4.069, 1.127, 19.666], [0.611, 0.17, 23.35], [0.624, 5.248, 17.804], [4.055, 6.403, 19.658], [2.363, 8.904, 16.296], [5.86, 9.514, 23.788], [5.821, 7.782, 19.997], [9.361, 4.266, 23.781], [4.108, 2.523, 18.201], [5.825, 3.872, 18.473], [4.802, 5.832, 15.848], [0.645, 6.503, 19.603], [5.862, 1.454, 23.721], [7.611, 3.954, 21.964], [5.858, 6.705, 23.729], [3.543, 8.902, 12.69], [1.19, 8.835, 11.146], [9.473, 6.278, 15.668], [9.246, 6.713, 13.163], [1.527, 6.642, 12.94], [4.042, 10.218, 18.192], [7.763, 2.675, 15.973], [0.552, 5.026, 15.638], [8.232, 0.918, 15.31], [5.836, 5.3, 19.976], [5.608, 10.311, 14.054], [4.169, 3.838, 15.295], [10.068, 0.417, 16.34], [3.618, 7.503, 15.888], [2.06, 6.266, 15.054], [0.618, 2.776, 18.298], [7.574, 5.033, 18.188], [2.271, 5.28, 19.82]]}, "structure_after_r2SCAN": {"cell_angstrom": [10.5, 10.5, 29.0], "elements": "Si Si O O O Si O Si Si O O Si O O Si O O O O O O Si O O Si Si Si Si O O O Si O O O O Si O Si O O O O O Si O O O Si O O Si O Si O O Si O O O Si O Si O O O O O Si O Si O Hf O Hf O O O O O O O O O Hf Hf Hf Hf O O O O O O O Hf Hf Hf O O O O O Hf Hf O O O O Hf O Hf O O O Hf O Hf Hf O Hf O O Hf O O O O Hf Hf Hf O Hf O O O O O Hf O Hf O O O Ag Ag O O Ag O Sn Sn O O O Sn Ag Sn O O O O", "tags": "110100111011100001001011010000100110001000000011011111000101111100111011111111111121212121222112112221222221222212122122121212212121112121111222111111111111111111", "positions_angstrom": [[10.317, 3.133, 12.333], [5.678, 7.52, 9.512], [6.332, 1.3, 5.212], [5.158, 8.084, 16.098], [5.314, 8.679, 8.419], [4.929, 1.329, 6.066], [2.336, -0.041, 11.67], [8.237, 4.323, 10.548], [5.134, 1.064, 13.393], [9.841, 3.925, 6.939], [8.085, 5.926, 10.852], [7.685, 1.76, 11.98], [1.238, 2.859, 11.602], [1.359, 10.039, 5.458], [8.41, 9.022, 7.406], [3.289, 8.158, 5.639], [5.456, 6.79, 6.435], [9.685, 4.112, 11.213], [3.045, 9.826, 7.651], [9.927, 9.384, 6.977], [4.421, 6.582, 10.033], [8.284, 3.799, 7.4], [6.876, 5.691, 14.073], [9.238, 1.886, 12.469], [10.483, 0.13, 6.104], [8.292, 6.465, 14.468], [7.74, 1.018, 5.986], [6.879, 6.454, 7.13], [4.402, 2.863, 6.146], [0.426, 1.409, 6.974], [7.883, 7.964, 14.916], [3.821, 6.833, 6.418], [3.861, 0.31, 5.375], [0.091, 3.773, 13.749], [0.227, 6.882, 11.037], [8.003, 7.577, 6.801], [0.567, 2.962, 7.365], [3.082, 6.84, 7.896], [8.928, 7.993, 18.666], [7.867, 2.301, 6.973], [8.279, 9.181, 8.998], [9.19, 0.723, 5.232], [6.716, 6.516, 8.749], [3.444, 5.372, 5.791], [4.472, 10.071, 8.425], [1.948, 3.514, 6.791], [5.679, 2.972, 16.087], [4.261, 10.406, 9.945], [2.856, 9.693, 6.021], [8.757, 8.512, 11.472], [7.298, 3.156, 11.231], [3.364, 5.722, 9.102], [6.347, 8.411, 10.694], [5.256, 5.612, 14.063], [8.104, 3.951, 8.992], [0.556, 2.949, 8.983], [3.469, 4.04, 6.741], [4.098, 1.612, 14.481], [7.447, 10.14, 6.768], [6.679, 1.805, 13.334], [9.205, 6.929, 11.563], [6.632, 9.816, 17.396], [1.736, 3.253, 10.101], [2.929, 2.143, 9.965], [3.98, 4.497, 8.246], [5.157, 0.792, 7.599], [2.256, 4.85, 9.97], [4.569, 1.374, 11.928], [3.403, 0.883, 10.908], [7.414, 4.981, 6.705], [7.718, 9.315, 10.544], [7.523, 0.359, 11.111], [7.2, 5.666, 19.439], [3.807, 4.267, 17.885], [7.174, 0.378, 19.246], [1.939, -0.718, 19.762], [8.883, 9.557, 19.136], [9.111, 3.086, 16.086], [4.655, 4.243, 13.426], [4.394, 6.968, 13.735], [9.097, 4.574, 19.638], [8.918, 1.668, 19.802], [1.99, 8.696, 23.548], [5.549, -0.755, 19.704], [1.988, 2.012, 22.023], [2.092, 3.053, 18.139], [5.487, 7.261, 22.028], [5.352, 8.355, 18.163], [3.738, 5.858, 21.542], [7.505, 7.371, 18.119], [8.989, 8.692, 23.553], [7.238, 8.38, 21.736], [1.987, 0.636, 23.495], [-0.132, 7.434, 18.098], [3.622, 6.936, 17.832], [3.74, -0.653, 23.12], [1.89, 8.485, 18.082], [9.03, 3.142, 18.211], [1.988, 5.886, 23.498], [0.238, 8.38, 21.732], [0.241, 5.859, 21.541], [7.361, 1.823, 17.744], [0.238, 3.13, 21.73], [5.488, 2.013, 22.023], [7.239, -0.654, 23.121], [1.986, 3.445, 23.549], [7.237, 5.86, 21.542], [0.629, -0.511, 17.658], [3.737, 0.609, 21.539], [7.239, 4.596, 23.121], [0.241, 0.608, 21.537], [8.988, 2.012, 22.022], [8.975, 7.026, 19.996], [5.49, 3.441, 23.552], [5.615, 1.778, 19.802], [3.738, 4.596, 23.124], [7.24, 0.608, 21.538], [6.581, 9.306, 15.377], [0.239, 4.596, 23.12], [8.989, 5.883, 23.496], [0.308, 0.498, 19.361], [3.739, 3.13, 21.735], [2.013, 1.779, 19.862], [8.988, 7.262, 22.027], [1.944, 7.036, 19.795], [3.742, 8.382, 21.731], [8.988, 0.632, 23.491], [2.061, 3.237, 16.0], [1.99, 7.262, 22.026], [3.712, 0.383, 19.446], [0.239, -0.653, 23.119], [0.315, 4.567, 17.603], [3.708, 5.645, 19.405], [2.043, 8.282, 16.082], [5.488, 8.69, 23.557], [5.456, 7.005, 19.78], [8.989, 3.443, 23.55], [3.76, 1.795, 17.984], [5.488, 3.132, 18.241], [4.67, 5.361, 15.637], [0.296, 5.735, 19.392], [5.49, 0.63, 23.49], [7.239, 3.13, 21.733], [5.486, 5.881, 23.498], [3.602, 8.709, 12.592], [1.207, 8.755, 11.207], [9.224, 5.757, 15.557], [9.187, 6.542, 13.126], [1.48, 6.344, 12.828], [3.695, 9.495, 18.0], [7.432, 2.186, 15.628], [0.336, 4.56, 15.534], [7.933, 0.366, 15.171], [5.475, 4.527, 19.744], [5.491, 10.038, 13.813], [3.859, 3.456, 15.126], [9.754, -0.201, 16.135], [3.407, 6.985, 15.659], [1.935, 5.686, 14.905], [0.273, 2.059, 18.062], [7.23, 4.325, 17.962], [1.938, 4.504, 19.594]]}, "run_times": ["melt and quench of 2 cells with the learned potential PET-MAD, 64 runs (162 atoms): 2,588 to 4,811 s each on 4 vCPUs (AMD EPYC, Intel Xeon).", "r²SCAN relaxation, 127 runs (162 atoms): 123 to 1,212 s each on 16 vCPUs (AMD EPYC, Intel Xeon).", "HSE06 single point, 3 runs (162 atoms): 427 to 565 s each on 16 vCPUs (AMD EPYC)."]}